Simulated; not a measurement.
{"formula": "SrGeF6", "space_group": "R-3", "property": "surface energy and band edges", "of": {"face": "(0 0 0 1)", "termination": "half a plane of Sr, with 3 F at 1.41 Å beneath it as cut"}, "method": {"name": "r²SCAN on a slab", "program": "dft"}, "notes": ["The cut leaves half of one plane on each side, and a face that ends in a whole plane can have very different values.", "The cut breaks 12.3 Sr–F (2.44 Å) bonds per nm², for the two new faces together.", "The slab is bare and stoichiometric. A learned potential (PET-OMat) chose its cut and starting positions, from which r²SCAN relaxed it, with its middle held.", "The remaining notes are on the crystal's structure and ground state.", "The gap of a halide in r²SCAN is typically 25 to 35% too narrow, by our tests."], "caution": "Some of these results are doubtful; see the notes after them.", "values": {"surface_energy_J_per_m2": null, "ionisation_energy_eV": null, "electron_affinity_eV": null}, "structure": {"cell": {"a": 5.307, "c": 14.743}, "sites": [["Sr", "3a", 0, 0, 0], ["Ge", "3b", 0, 0, 0.5], ["F", "18f", -0.0139, 0.2689, 0.571]], "relaxed_in": "r²SCAN", "starting_structure": "a calculated one, made by putting other elements into a structure from the Materials Project or the Crystallography Open Database and relaxing it with the learned potential PET-OMat", "slab": {"atoms": 48, "thickness_A": 14.7, "surface_cell": {"a": 5.31, "b": 9.19, "gamma": 90.0}}}, "ground_state": {"method": "r²SCAN", "program": "dft", "energy_above_hull_meV_per_atom": 23, "magnetic_order": "none"}, "notes_on_the_results": {"notes": ["More than 3.5 Å below the face, neighbouring atoms move 0.7 Å against each other as the slab relaxes, so it may no longer be a piece of this crystal. So its figures are unreliable, and none is given as a value.", "The remaining notes are on the crystal's structure and ground state.", "The crystal lies 23 meV per atom above another structure of this formula, one built by analogy with a form of BaGeF₆, in space group R-3m."], "on_the_method": {"known_error": "None applies, since it gives no value."}}, "run_times": {"this_property": ["The learned potential PET-OMat, first guess at the structure, which DFT may not use (8 atoms): 8 s on 4 vCPUs (Intel Xeon).", "The learned potential PET-OMat, screening and relaxations of candidate slabs, 3 runs (at most 128 atoms): from 1.7 min (1 face) to 14 min (15 faces) on 16 vCPUs, summing to 18 min.", "r²SCAN relaxation in a fixed cell, 4 runs (cell with vacuum): from 24 s (24 atoms, 12 k-points, 7 steps) to 38 s (48 atoms, 8 k-points, 7 steps) on 16 vCPUs, summing to 2.0 min.", "r²SCAN single point, 4 runs (cell with vacuum): from 10 s (24 atoms, 16 k-points) to 17 s (40 atoms, 16 k-points) on 16 vCPUs, summing to 53 s.", "r²SCAN single point, 4 runs: from 11 s (8 atoms, 112 k-points) to 23 s (24 atoms, 9 k-points, cell with vacuum) on 4 vCPUs (Intel Xeon), summing to 68 s.", "r²SCAN single point with band energies (40 atoms, 16 k-points, bands at 38 k-points, cell with vacuum): 48 s on 16 vCPUs (Intel Xeon).", "r²SCAN single point with band energies, 2 runs (8 atoms, bands at 1 k-point): 6 s (50 k-points) and 6 s (4×4×4 k-mesh) on 4 vCPUs (Intel Xeon).", "HSE06 single point with band energies (8 atoms, 50 k-points, bands at 1 k-point): 4 s on 16 vCPUs (AMD EPYC).", "HSE06 single point (24 atoms, 9 k-points, cell with vacuum): 18 s on 16 vCPUs (AMD EPYC).", "Together these used 5.9 vCPU-hours.", "These runs were for 3 cuts of its faces together."]}}